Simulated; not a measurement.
{"series": "CCHCHCHCCC* → CCHCHCHC* + C2*, on the clean faces of conductors", "what_changes": "the face", "about": "These values are gathered from the members' own records, and the series may have further members that aren't given here. A pair of members is compared in the methods that have both. The methods disagree on it if two put it in opposite orders, each by more than any stated margin, and it's otherwise too close to tell if one is within that margin. Signs are counted likewise. A percentage is null where the mean size is within the margin. Agreement between methods doesn't show that they're right.", "quantities": [{"quantity": "the reaction's energy, in eV", "methods_and_checks": ["Plane-wave PAW DFT. rev-vdW-DF2 made the structures and vibrations, from starts that learned potentials proposed, and r²SCAN+rVV10, optB88-vdW and RPBE are single points on those structures. optB88-vdW is close kin to rev-vdW-DF2, so their agreement shows little, and RPBE has no dispersion, so it binds large fragments too weakly. A star marks what is adsorbed. Each fragment is alone in its cell on a clean face, where a film that grows is crowded and rough. Energies are electronic, with no zero-point energy unless they say so. Against 9 binding energies of H, O and small molecules on Ru, Rh and Ir, derived from measurements, the mean absolute error was 0.33 eV (29% of the mean size) in rev-vdW-DF2, 0.49 (43%) in r²SCAN+rVV10, 0.33 (29%) in optB88-vdW and 0.29 (25%) in RPBE. In rev-vdW-DF2, all of them were too strong. RPBE's error is mostly that of NH₃ and two alkanes, which it binds too weakly or not at all. In rev-vdW-DF2, 7 differences between them of over 0.2 eV (0.61 on average) were 25% off, and 100% had the right sign. So rev-vdW-DF2 missed our pass mark (0.2 eV and 25%, with differences under 50% off and 85% right in sign). Trends between faces are barely tested. No measured case had a halogen, a precursor or a large ligand, or was on Mo or a compound."], "members": [{"member": "CoAl(110)", "note": "CCHCHCHC* has a moment, but r²SCAN+rVV10 would make the whole slab a magnet. So that method ran without spin, and its energy includes rev-vdW-DF2's change with spin, of -0.00 eV. C2* had the program's warning on its electronic state: unconfirmed nonmagnetic state.", "rev-vdW-DF2": -0.69, "r²SCAN+rVV10": -0.68, "optB88-vdW": -0.75, "RPBE": -0.79}, {"member": "NiAl(110)", "rev-vdW-DF2": -0.13, "r²SCAN+rVV10": -0.27, "optB88-vdW": -0.17, "RPBE": -0.09}, {"member": "RuAl(110)", "rev-vdW-DF2": -0.27, "r²SCAN+rVV10": -0.36, "optB88-vdW": -0.27, "RPBE": -0.12}], "agreement": {"margin": 0.05, "all methods but RPBE": {"on_each_member's_sign": {"agree": 3, "disagree": 0}, "on_each_pair's_order": {"agree": 3, "disagree": 0}}, "all methods": {"on_each_member's_sign": {"agree": 3, "disagree": 0}, "on_each_pair's_order": {"agree": 2, "disagree": 0, "too_close_to_tell": 1}}, "r²SCAN+rVV10 against rev-vdW-DF2": {"on_each_member's_sign": {"agree": 3, "disagree": 0}, "on_each_pair's_order": {"agree": 3, "disagree": 0}, "mean_difference": -0.0733, "mean_absolute_difference_as_percent_of_the_mean_size": 22.0, "mean_absolute_difference_in_changes_between_members_as_percent_of_their_mean_size": 26.8}, "optB88-vdW against rev-vdW-DF2": {"on_each_member's_sign": {"agree": 3, "disagree": 0}, "on_each_pair's_order": {"agree": 3, "disagree": 0}, "mean_difference": -0.0333, "mean_absolute_difference_as_percent_of_the_mean_size": 9.2, "mean_absolute_difference_in_changes_between_members_as_percent_of_their_mean_size": 10.7}, "RPBE against rev-vdW-DF2": {"on_each_member's_sign": {"agree": 3, "disagree": 0}, "on_each_pair's_order": {"agree": 2, "disagree": 0, "too_close_to_tell": 1}, "mean_difference": 0.03, "mean_absolute_difference_as_percent_of_the_mean_size": 26.6, "mean_absolute_difference_in_changes_between_members_as_percent_of_their_mean_size": 44.6}}}, {"quantity": "the barrier, as the rise from the reactants to the highest of them, the top and the products, in eV", "methods_and_checks": ["Plane-wave PAW DFT. rev-vdW-DF2 made the structures and vibrations, from starts that learned potentials proposed, and r²SCAN+rVV10, optB88-vdW and RPBE are single points on those structures. optB88-vdW is close kin to rev-vdW-DF2, so their agreement shows little, and RPBE has no dispersion, so it binds large fragments too weakly. A star marks what is adsorbed. Each fragment is alone in its cell on a clean face, where a film that grows is crowded and rough. Energies are electronic, with no zero-point energy unless they say so. Against 15 barriers of small molecules on Ru, Rh, Ir and NiAl, derived from measurements (three are those of functionals that match molecular beams, one of them RPBE), the mean absolute error was 0.41 eV (46% of the mean size) in rev-vdW-DF2, 0.50 (55%) in r²SCAN+rVV10, 0.35 (39%) in optB88-vdW and 0.16 (18%) in RPBE. On average rev-vdW-DF2 put the 7 from the gas 0.56 eV (77%) too low, the 5 splittings on the surface 0.29 eV (31%) too low and the 3 recombinations 0.28 eV (22%) too high. In rev-vdW-DF2, 29 differences between them of over 0.2 eV (0.87 on average) were 58% off, and 86% had the right sign. So rev-vdW-DF2 missed our pass mark (0.2 eV and 25%, with differences under 50% off and 85% right in sign). RPBE met it. Trends between faces are barely tested. No measured case had a halogen, a precursor or a large ligand, or was on Mo or a silicide."], "members": [{"member": "CoAl(110)", "note": "CCHCHCHC* has a moment, but r²SCAN+rVV10 would make the whole slab a magnet. So that method ran without spin, and its energy includes rev-vdW-DF2's change with spin, of -0.00 eV. C2* had the program's warning on its electronic state: unconfirmed nonmagnetic state.", "rev-vdW-DF2": 0.33, "r²SCAN+rVV10": 0.27, "optB88-vdW": 0.34, "RPBE": 0.36}, {"member": "NiAl(110)", "rev-vdW-DF2": 1.01, "r²SCAN+rVV10": 0.96, "optB88-vdW": 1.04, "RPBE": 1.15}, {"member": "RuAl(110)", "rev-vdW-DF2": 0.66, "r²SCAN+rVV10": 0.67, "optB88-vdW": 0.71, "RPBE": 0.73}], "agreement": {"margin": 0.05, "all methods but RPBE": {"on_each_member's_sign": {"agree": 3, "disagree": 0}, "on_each_pair's_order": {"agree": 3, "disagree": 0}}, "all methods": {"on_each_member's_sign": {"agree": 3, "disagree": 0}, "on_each_pair's_order": {"agree": 3, "disagree": 0}}, "r²SCAN+rVV10 against rev-vdW-DF2": {"on_each_member's_sign": {"agree": 3, "disagree": 0}, "on_each_pair's_order": {"agree": 3, "disagree": 0}, "mean_difference": -0.0333, "mean_absolute_difference_as_percent_of_the_mean_size": 6.0, "mean_absolute_difference_in_changes_between_members_as_percent_of_their_mean_size": 10.3}, "optB88-vdW against rev-vdW-DF2": {"on_each_member's_sign": {"agree": 3, "disagree": 0}, "on_each_pair's_order": {"agree": 3, "disagree": 0}, "mean_difference": 0.03, "mean_absolute_difference_as_percent_of_the_mean_size": 4.5, "mean_absolute_difference_in_changes_between_members_as_percent_of_their_mean_size": 5.9}, "RPBE against rev-vdW-DF2": {"on_each_member's_sign": {"agree": 3, "disagree": 0}, "on_each_pair's_order": {"agree": 3, "disagree": 0}, "mean_difference": 0.08, "mean_absolute_difference_as_percent_of_the_mean_size": 12.0, "mean_absolute_difference_in_changes_between_members_as_percent_of_their_mean_size": 16.2}}}]}